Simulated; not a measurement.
{"formula": "TiPd3In", "space_group": "C2/c", "property": "Bader charges", "method": {"name": "r²SCAN, with Bader's analysis of the density", "program": "our DFT code", "known_error": "In our tests on over 100 crystals, our DFT code's and VASP's mean charges of an element differed by 0.01 e in the median, and by about 0.3 e at most, in perchlorates, where our DFT code's match a calculation with all the electrons."}, "notes": ["Sites are numbered by element in the order of the structure's list, and are given only where an element's atoms differ by 0.05 e or more.", "A Bader charge is not an oxidation state: in a salt it's usually smaller, and in an alloy it also counts how the atoms share the space.", "Our own script averages the atoms' charges, and gives any maximum of the density on a bond between two like atoms of a non-metal or metalloid to those atoms.", "Electrons between the atoms, as in an electride, count as an atom's unless the density has a maximum there."], "values": {"mean_charges_e": {"Ti": 1.48, "Pd": -0.66, "In": 0.49}, "charges_of_unlike_sites_e": {"Pd1": -0.54, "Pd2": -0.8, "Pd3": -0.63}, "mean_basin_volumes_Å3": {"Ti": 10.2, "Pd": 17.8, "In": 15.8}}, "structure": {"cell": {"a": 4.753, "b": 14.484, "c": 4.758, "beta": 103.5}, "sites": [["Ti", "4e", 0, 0.1397, 0.25], ["Pd", "4e", 0, 0.5548, 0.25], ["Pd", "4e", 0, 0.7503, 0.25], ["Pd", "4e", 0, 0.9488, 0.25], ["In", "4e", 0, 0.3532, 0.25]], "relaxed_in": "r²SCAN", "starting_structure": "a calculated one from the Alexandria database"}, "ground_state": {"method": "r²SCAN", "program": "our DFT code", "energy_above_hull_meV_per_atom": 13, "magnetic_order": "none"}, "run_times": {"this_property": ["Our DFT code, r²SCAN single point with Bader charges (10 atoms, 675 k-points): 18 s on 16 vCPUs (AMD EPYC)."]}}